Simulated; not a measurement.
{"formula": "PrIrGe", "space_group": "Pnma", "property": "plasma frequency and Fermi velocity", "method": {"name": "r²SCAN", "program": "Our DFT code and BoltzTraP2 26.3.1", "known_error": "In our tests on 28 metals, its plasma frequencies missed the measured ones by 13% in the median and were mostly too high, most of all in the magnets Fe and FeSn, at 1.7 and 2.6 times the measured."}, "notes": ["BoltzTraP2 interpolated the bands from 375 irreducible k-points. The sums over the Fermi surface are at 300 K, without spin–orbit coupling. The plasma frequency is Drude's, unscreened. All electrons are taken to have one mean free path λ, which isn't calculated. Correlations that make electrons heavier are left out.", "The remaining notes are on the crystal's structure and ground state.", "Pr is calculated as trivalent, with its 4f electrons held in the core, so their moment and levels are left out. Its PAW file is pslibrary's, regenerated with an added f projector that was set by agreement with VASP.", "The ground state's values with spin–orbit coupling are our DFT code's without it, plus the changes that VASP finds in r²SCAN, since our DFT code can't add it with our PAW files that hold 4f electrons in the core."], "values": {"plasma_frequency_eV": 2.32, "rms_fermi_velocity_1e5_m_per_s": 3.36, "resistivity_times_mean_free_path_1e-16_ohm_m2": 33.0, "lowest_plasma_frequency_eV": 2.04, "highest_plasma_frequency_eV": 2.63, "resistivity_times_mean_free_path_along_best_axis_1e-16_ohm_m2": 27.5, "resistivity_times_mean_free_path_along_worst_axis_1e-16_ohm_m2": 37.6}, "structure": {"cell": {"a": 7.38, "b": 4.496, "c": 7.292}, "sites": [["Pr", "4c", 0.0177, 0.25, 0.1784], ["Ir", "4c", 0.3554, 0.25, 0.9275], ["Ge", "4c", 0.1941, 0.25, 0.6095]], "relaxed_in": "r²SCAN", "starting_structure": "a calculated one from the Materials Project"}, "ground_state": {"method": "r²SCAN", "program": "our DFT code", "energy_above_hull_meV_per_atom": 25, "magnetic_order_without_4f_moments": "none"}, "notes_on_the_results": {"notes": ["The plasma frequency is 2.63 eV along c, 2.24 along b and 2.04 along a, with a root mean square of 2.32. On their own k-mesh, these sums have 0.37 states per eV and atom at the Fermi level.", "The resistivity times λ is 27.5 × 10⁻¹⁶ Ω m² along c, 35.9 along b and 37.6 along a, with a harmonic mean of 33.0.", "The remaining notes are on the crystal's structure and ground state.", "The crystal lies 25 meV per atom above another structure of this formula, one built by analogy with a form of LaIrGe, in space group I4_1md."]}, "run_times": {"this_property": ["Our DFT code, r²SCAN single point with band energies, 5 runs (12 atoms, 180 k-points): from 13 s (bands at 63 k-points) to 23 s (bands at 375 k-points) on 16 vCPUs (AMD EPYC), summing to 91 s.", "BoltzTraP2, band interpolation and Boltzmann transport, 3 runs (12 atoms): from 2 s (6 bands, 160 irreducible k-points) to 4 s (6 bands, 375 irreducible k-points) on 4 vCPUs (AMD EPYC), summing to 9 s.", "Together these used 25 vCPU-minutes."]}}